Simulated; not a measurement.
{"formula": "La2Hf2O5Se2", "space_group": "I4/mmm", "property": "spin–orbit splittings at the band edges", "method": {"name": "r²SCAN with spin–orbit coupling", "program": "dft", "known_error": "In our tests on 11 semiconductors with no atom heavier than tellurium, r²SCAN's split-off energies were typically 5% under the measured ones (in Carrier and Wei, arXiv:cond-mat/0403409), while its gaps are usually too narrow, and its spin splittings have had only one test against measurement (Sakano et al., arXiv:1205.3005)."}, "notes": ["The bands, and so the gap, were made self-consistent with spin–orbit coupling, with no atom moved.", "The crystal has an inversion, which with time reversal keeps every level twofold, so no band's spins are split.", "Coordinates of k are in the reciprocal axes of the conventional cell.", "The remaining notes are on the crystal's structure and ground state.", "The gap in r²SCAN is typically 20 to 30% too narrow, by our tests.", "With spin–orbit coupling a gap in r²SCAN is usually too narrow, so it needn't be nearer the real one than the gap without."], "structure": {"cell": {"a": 4.061, "c": 24.788}, "sites": [["La", "4e", 0, 0, 0.3361], ["Hf", "4e", 0, 0, 0.0779], ["O", "2a", 0, 0, 0], ["O", "8g", 0, 0.5, 0.0983], ["Se", "4e", 0, 0, 0.2037]], "relaxed_in": "r²SCAN", "starting_structure": "a calculated one from the Open Quantum Materials Database"}, "values": {"r²SCAN_gap_without_the_coupling_eV": 2.27, "r²SCAN_gap_with_the_coupling_eV": 2.13, "valence_top_at": "zone-boundary point k = (0, 0, 1)", "conduction_bottom_at": "zone-boundary point k = (0, 0, 1)", "valence_spin_splitting_meV": 0, "valence_spin_splitting_coefficient_α_eV_Å": 0, "conduction_spin_splitting_meV": 0, "conduction_spin_splitting_coefficient_α_eV_Å": 0}, "ground_state": {"method": "r²SCAN", "program": "dft", "energy_above_hull_meV_per_atom": 15, "magnetic_order": "none"}, "notes_on_the_results": {"notes": ["Without the coupling, the valence edge at the zone-boundary point k = (0, 0, 1) has three levels within 506 meV. With it, the second pair of levels there lies 242 meV lower than the first, and the third 737 meV lower. The closest fit to one threefold level has a split-off energy of 415 meV. That doesn't count as a value, since levels so far apart may be unrelated, and fit by chance.", "Without the coupling, the conduction edge isn't a threefold level that lies clear of the other bands, so it gets no split-off energy."]}, "run_times": {"this_property": ["r²SCAN+SOC single point with band energies (11 atoms, 49 k-points, with a search for the band edges over many further k-points): 13 s on 16 vCPUs (AMD EPYC)."]}}